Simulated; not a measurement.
{"formula": "Ba3CaAu", "space_group": "Pm-3m", "property": "orbital make-up of the electronic states", "method": {"name": "r²SCAN, with Löwdin's projections of the states", "program": "our DFT code", "known_error": "In our tests on 61 crystals, our DFT code and VASP agreed within 0.05 eV on a centre and 1 point on a share nine times in ten, but another choice of orbitals often changes a share by 10 to 60% of itself, and typically moves a centre by 0.1 eV, or by 0.3 for an early metal's d and 0.7 for a metal's p."}, "notes": ["Our DFT code projects the states on free atoms' orbitals, made orthogonal by Löwdin's method, and our own script averages over energy, so counts and shares are approximate.", "A shell's centre is the mean energy of the middle 80% of its filled states, over all its element's atoms, and its marks are the means around their 10% and 90% points. Its count includes its share of the bonds, so a formally empty shell has one too.", "Energies are from the Fermi level, and states are counted down to −12 eV, or −17 for Ba 5p. A shell may have gaps between its marks, so its centre is a mean and needn't be a level. Weight in a distant band can pull a mark far out, and the centre too.", "Densities of states are of both spins, and are converged to about 5%, except beside narrow peaks and in dips. Those at the Fermi level are averaged over about 0.1 eV, so beside a steep edge they take in its tail.", "The rest of the states lies in shells that aren't named, such as most elements' outer s, or in no orbital, as between the atoms. Most metals' empty p shells aren't projected on, so their neighbours' counts and shares take in part of that weight.", "The empty d shells of Ba and Ca are projected on for the shares, and not for the counts.", "The d shells of Ba and Ca are wide enough to take in part of the neighbours' states, so their weight at the Fermi level can be too high.", "These states are calculated without spin–orbit coupling, which would split Au 5d and Ba 5p."], "values": {"filled_shells": {"Ba 5p": {"electrons_per_atom": 6.0, "centre_eV": -14.69, "lower_mark_eV": -14.8, "upper_mark_eV": -14.6}, "Au 5d": {"electrons_per_atom": 9.8, "centre_eV": -5.17, "lower_mark_eV": -5.3, "upper_mark_eV": -5.0}}, "states_at_the_fermi_level_per_eV_per_atom": 0.71, "mean_states_per_eV_per_atom_in_ranges_from_the_fermi_level": {"−1.5 to 0 eV": 0.67, "−0.3 to 0 eV": 0.71, "0 to 0.3 eV": 1.79, "0 to 1.5 eV": 1.75}, "shares_at_the_fermi_level_percent": {"Ba 5d": 61, "Ca 3d": 14, "Au 5d": 1, "the rest": 24}, "states_at_the_fermi_level_per_eV_per_atom_of_its_element": {"Ba 5d": 0.73, "Ca 3d": 0.5, "Au 5d": 0.025}}, "structure": {"cell": {"a": 6.458}, "sites": [["Ba", "3c", 0, 0.5, 0.5], ["Ca", "1a", 0, 0, 0], ["Au", "1b", 0.5, 0.5, 0.5]], "relaxed_in": "r²SCAN", "starting_structure": "a calculated one from the Alexandria database"}, "ground_state": {"method": "r²SCAN", "program": "our DFT code", "energy_above_hull_meV_per_atom": 68, "magnetic_order": "none"}, "notes_on_the_results": {"notes": ["Within 1.5 eV of the Fermi level the density of states, per eV and atom and averaged over about 0.1 eV, is highest (2.94) at +0.30 eV. It stays above half of that from +0.12 to +0.62 eV. Unaveraged, it is under 0.002, as in a gap or a very light band, from about −1.46 to −1.26 eV."]}, "run_times": {"this_property": ["Our DFT code, r²SCAN single point with density of states, 2 runs (5 atoms, 6×6×6 k-mesh, 10×10×10 k-mesh for the density of states): 31 s each on 4 vCPUs (Intel Xeon).", "Of these, the runs added for the analysis of the shells (methods run: r²SCAN) used 2.1 vCPU-minutes.", "Of these, the runs added for the analysis of the Fermi level (methods run: r²SCAN) used 2.1 vCPU-minutes.", "A calculation may also rest on runs that weren't added for it."]}}